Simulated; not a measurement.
{"formula": "Nb3Mn", "space_group": "Immm", "property": "magnetic ordering temperature, exchange couplings and magnons", "method": {"name": "r²SCAN linear response, with a classical Monte Carlo", "program": "The DFT code and UppASD 6.0.2"}, "notes": ["The spins are turned slightly, with all the electrons free to relax, and the energy is mapped on E = −Σ J e·e over pairs of unit vectors, so a positive J favours parallel spins.", "The model leaves out anisotropy, which can hold a collinear order against a small gain.", "The Curie–Weiss temperature is much rougher than an ordering temperature, and can have the wrong sign where couplings compete.", "A coupling's neighbours are the number of such pairs that an atom of its first site has, on average.", "An element's sites are numbered as they come in the structure.", "The remaining notes are on the crystal's structure and ground state.", "r²SCAN can give a metal moments that are too large, or that the real one lacks, and can choose the wrong order."], "caution": "Some of these results are doubtful; see the notes after them.", "structure": {"cell": {"a": 3.296, "b": 4.618, "c": 8.868}, "sites": [["Nb", "2a", 0, 0, 0], ["Nb", "4j", 0.5, 0, 0.2498], ["Mn", "2c", 0.5, 0.5, 0]], "relaxed_in": "r²SCAN", "starting_structure": "a calculated one from the Alexandria database"}, "values": {"neel_temperature_K": null, "mean_field_temperature_K": null, "curie_weiss_temperature_K": 66, "model_keeps_the_order": false, "magnon_bandwidth_meV": null, "mean_spins_with_what_they_induce_μB": {"Mn": 1.6}, "chief_couplings": [{"pair": "Mn–Mn", "distance_Å": 3.3, "neighbours": 2, "spins": "parallel", "J_meV": 68.3}, {"pair": "Mn–Mn", "distance_Å": 4.62, "neighbours": 2, "spins": "opposed", "J_meV": -6.1}, {"pair": "Mn–Mn", "distance_Å": 5.26, "neighbours": 8, "spins": "half opposed", "J_meV": -11.4}, {"pair": "Mn–Mn", "distance_Å": 5.67, "neighbours": 4, "spins": "opposed", "J_meV": -8.2}, {"pair": "Mn–Mn", "distance_Å": 6.59, "neighbours": 2, "spins": "parallel", "J_meV": 5.7}, {"pair": "Mn–Mn", "distance_Å": 7.03, "neighbours": 4, "spins": "opposed", "J_meV": 5.3}, {"pair": "Mn–Mn", "distance_Å": 7.03, "neighbours": 4, "spins": "parallel", "J_meV": 0.0}]}, "ground_state": {"method": "r²SCAN", "program": "dft", "energy_above_hull_meV_per_atom": 85, "magnetic_order": "antiferromagnetic"}, "notes_on_the_results": {"notes": ["In this calculation it is a metal. The moment on Nb2 (0.32 μB) counts as induced, and not as a spin. Induced moments are by Hirshfeld's partitioning.", "All of one atom's couplings add up to: Mn +202 meV. In such a sum each counts as positive where it favours this order. The model fades them out between 12 and 24 Å, and each sum is of the faded ones, though the chief couplings are given whole. Pairs that the crystal's symmetry relates have different couplings in this order, which no Heisenberg model on a rigid lattice would give. One cause may be that the order strains the cell, so that the pairs' lengths differ from those listed by up to 0.03 Å. The couplings are therefore averaged, and then add up to: Mn +227 meV. In the model, parallel spins lie 105 meV per spin above this order, with the structure held.", "Cooled in UppASD, the model ends in a spiral or canted state, 0.13 meV per spin below this order. That gain is 0.1% of the cooled state's energy. In that state the Mn–Mn pairs at 5.26 Å that are parallel in this order have a mean cosine of −1.00, and the Mn–Mn pairs at 5.26 Å that are opposed in this order have a mean cosine of +0.92. That is for the averaged couplings. With those that were calculated, a small turn lowers this order's energy markedly, so a canted state or another order may lie lower.", "In a classical Monte Carlo (UppASD) the cooled state orders at 517 K, against 877 K in mean field. Since that state isn't the collinear order that was calculated, neither of its temperatures is given as a value. Couplings from small turns may not hold so far from the calculated order, so they suggest only that turning some spins would lower it. In one direction its order has next to no stiffness, since its layers or chains are hardly coupled or since couplings cancel, and a lone layer or chain of such spins never quite orders. So the Monte Carlo's figure is only an estimate: the temperature at which the order spreads across the finite sample that was simulated, or across one of its layers. Whether and where the real crystal orders would depend on its anisotropy and on quantum fluctuations, which are left out.", "The response is on a k-mesh of 675 points, with a smearing of 0.1 eV.", "A metal's distant couplings converge slowly. In our test on 142 metals of up to 16 atoms, by the force theorem, a k-mesh 1.5 times as fine, with the couplings faded out by 36 Å, changed the mean-field temperature by a median 1%. It changed those stiffnesses and magnon speeds that we would give as values by a median 3%, and one in ten by over 14%, and it reversed the order's stability against small turns in 9 of the metals.", "The remaining notes are on the crystal's structure and ground state.", "In its magnetic order, a distortion strains the crystal by up to 0.9%, which is averaged out in the structure that is given."]}, "run_times": {"this_property": ["r²SCAN single point (8 atoms, 120 k-points, spin-polarised, light settings): 7 s on 4 vCPUs (AMD EPYC).", "r²SCAN single point with exchange couplings (8 atoms, 675 k-points, spin-polarised): 10 min on 16 vCPUs (Intel Xeon).", "UppASD, classical Heisenberg Monte Carlo temperature scan with the model's ground state and spin waves (2 spins and 852 couplings per cell, supercells of some thousands of spins): 15 min on 2 vCPUs (AMD EPYC).", "Together these used 3.3 vCPU-hours."]}}